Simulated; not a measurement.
{"formula": "SmCuSn", "space_group": "P6_3mc", "property": "Seebeck coefficient against doping and temperature", "of": {"carriers": "holes"}, "method": {"name": "Boltzmann equation at a constant relaxation time, on r²SCAN's bands with spin–orbit coupling", "program": "VASP 6.6.1 and BoltzTraP2 26.3.1", "known_error": "In our tests on six undoped semimetals at 300 K, it had the wrong sign in four, and missed the measured coefficients by 9 to 177 μV/K. In later tests with our DFT code on ScAs and WSi₂, whose bands overlap by over 1 eV, it had the right signs, and missed their small coefficients by up to 7 μV/K. Our only test on a doped crystal whose bands overlap by over 0.1 eV in r²SCAN was Cu₃SbSe₄, which is really a semiconductor, and there it missed measured coefficients by up to 340 μV/K."}, "notes": ["The bands are VASP's, with its own PAW files, since our DFT code can't give spin–orbit coupling with the PAW files that we made to hold 4f in the core. So their gap without the coupling can differ from the ground state's.", "Each mass is that of one parabolic band with as many holes and the same conductivity or Seebeck coefficient. Those are of the holes alone, and count the undoped crystal's own among them. The Seebeck mass is null where no such band was found.", "The values without an axis are for grains of all orientations side by side.", "While one sign of carrier conducts, the coefficient depends on how the relaxation time changes with energy, and not on its length. The second set of values has scattering in proportion to the density of states, which in doped crystals missed measurements by more, nearly always falling short, and sometimes had the wrong sign. Among undoped semimetals it had the measured sign in CoSi, NbP, NbAs, TaAs and ScAs, but on r²SCAN's bands not in Fe₂VAl.", "Doping only moves the Fermi level in the static crystal's bands, which is crude at 10²¹ per cm³. Phonon drag and polarons are left out, and whether the crystal can be so doped or so heated isn't calculated.", "The remaining notes are on the crystal's structure and ground state.", "Sm is calculated as trivalent, with its 4f electrons held in the core, so their moment and levels are left out. Its PAW file is pslibrary's, regenerated with an added f projector that was set by agreement with VASP.", "The ground state's values with spin–orbit coupling are our DFT code's without it, plus the changes that VASP finds in r²SCAN, since our DFT code can't add it with our PAW files that hold 4f electrons in the core."], "caution": "Some of these results are doubtful; see the notes after them.", "values": {"net_doping_per_cm3": [1e+18, 1e+19, 1e+20, 1e+21], "seebeck_coefficient_microvolt_per_K": {"300 K": [-18, -18, -17, 3], "600 K": [-28, -28, -26, 14], "900 K": [-33, -32, -29, 21]}, "seebeck_coefficient_with_scattering_by_density_of_states_microvolt_per_K": {"300 K": [27, 28, 33, -58], "600 K": [56, 56, 56, -55], "900 K": [49, 49, 45, -39]}, "seebeck_coefficient_by_axis_microvolt_per_K": {"a": {"300 K": [-16, -16, -16, -5], "600 K": [-26, -26, -24, 4], "900 K": [-30, -30, -27, 11]}, "c": {"300 K": [-25, -25, -22, 30], "600 K": [-43, -43, -36, 53], "900 K": [-48, -47, -39, 63]}}, "conductivity_over_relaxation_time_1e18_per_ohm_m_s": {"300 K": [66, 65, 63, 57], "600 K": [66, 66, 63, 60], "900 K": [67, 67, 65, 63]}, "conductivity_over_relaxation_time_by_axis_1e18_per_ohm_m_s": {"a": {"300 K": [84, 84, 81, 68], "600 K": [84, 84, 81, 71], "900 K": [85, 85, 83, 75]}, "c": {"300 K": [28, 28, 26, 35], "600 K": [29, 29, 28, 36], "900 K": [32, 32, 31, 38]}}, "undoped_seebeck_coefficient_microvolt_per_K": {"300 K": -18, "600 K": -28, "900 K": -33}, "undoped_seebeck_coefficient_with_scattering_by_density_of_states_microvolt_per_K": {"300 K": 27, "600 K": 56, "900 K": 49}, "undoped_seebeck_coefficient_by_axis_microvolt_per_K": {"a": {"300 K": -16, "600 K": -26, "900 K": -30}, "c": {"300 K": -25, "600 K": -43, "900 K": -48}}, "undoped_conductivity_over_relaxation_time_1e18_per_ohm_m_s": {"300 K": 66, "600 K": 66, "900 K": 67}, "undoped_conductivity_over_relaxation_time_by_axis_1e18_per_ohm_m_s": {"a": {"300 K": 84, "600 K": 84, "900 K": 85}, "c": {"300 K": 28, "600 K": 29, "900 K": 32}}, "undoped_carriers_of_each_sign_per_cm3": {"300 K": 3.4e+20, "600 K": 3.7e+20, "900 K": 4.3e+20}, "fermi_level_below_the_valence_band_top_eV": {"300 K": [0.63, 0.63, 0.64, 0.94], "600 K": [0.64, 0.64, 0.66, 0.92], "900 K": [0.67, 0.67, 0.69, 0.9]}, "conductivity_mass_in_electron_masses": {"300 K": [0.23, 0.23, 0.23, 0.49], "600 K": [0.24, 0.24, 0.25, 0.48], "900 K": [0.27, 0.27, 0.28, 0.48]}, "seebeck_mass_in_electron_masses": {"300 K": [0.24, 0.24, 0.24, null], "600 K": [0.23, 0.23, 0.22, 0.27], "900 K": [0.23, 0.23, 0.23, 0.38]}, "highest_power_factor_over_relaxation_time_1e10_W_per_m_K2_s": {"300 K": 0.084, "600 K": 1.2, "900 K": 2.8}, "doping_at_that_power_factor_per_cm3": {"300 K": 6e+20, "600 K": 1e+21, "900 K": 1e+21}, "seebeck_coefficient_at_that_power_factor_microvolt_per_K": {"300 K": 4, "600 K": 14, "900 K": 21}, "overlap_of_these_bands_eV": 0.74}, "structure": {"cell": {"a": 4.553, "c": 7.491}, "sites": [["Sm", "2a", 0, 0, 0], ["Cu", "2b", "1/3", "2/3", 0.1835], ["Sn", "2b", "1/3", "2/3", 0.7686]], "relaxed_in": "r²SCAN", "starting_structure": "a calculated one from the Materials Project"}, "ground_state": {"method": "r²SCAN", "program": "our DFT code", "energy_above_hull_meV_per_atom": 12, "magnetic_order_without_4f_moments": "none"}, "notes_on_the_results": {"notes": ["The undoped crystal's own electrons and holes change the coefficient by 10 μV/K or more up to 10²⁰ per cm³ at 300 K, up to 10²⁰ at 600 K and up to 10²¹ at 900 K, and the second set's often at heavier doping and lower temperature too. Those values, of which some even have their sign reversed, hang on the overlap, and on giving electrons and holes the same relaxation time. r²SCAN can close a real gap. In our DFT code and without spin–orbit coupling, HSE06 gives these bands no gap.", "The bands have an overlap of 0.74 eV, against an overlap of 0.74 eV without spin–orbit coupling. A narrow gap or an overlap can change much with the method, and these results with it. The 4f electrons of Sm are held in the core. That leaves out their moments, which would scatter the carriers, and their levels, which may lie in the gap and trap them.", "Within 0.3 eV of their top, the valence bands have maxima at a point near k = (0, 0, 0.12) (2 valleys) and at a point near k = (0, 0, 0.12) (2 valleys, 0.04 eV lower). Here k is in the reciprocal axes of the conventional cell. Valleys with a barrier of under 15 meV between them count as one.", "BoltzTraP2 interpolated the bands from 665 k-points that symmetry leaves distinct, and misses further points in and around the overlap by about 2 meV.", "If the real crystal has a gap, even HSE06 may leave it too narrow or closed, since the structure was relaxed without one, which can move the bonds that set it.", "The undoped values hang on the overlap, and the coefficient above all on the assumption that electrons and holes have the same relaxation time. At 300, 600 and 900 K the two sets disagree even in its sign, so the bands alone don't settle it.", "The highest power factor is sought among the dopings of 10¹⁷ to 10²¹ per cm³ that give the coefficient the carriers' own sign, and leave the Fermi level within 0.5 eV of the overlap. At 600 and 900 K it is still rising at one of those limits. At 300, 600 and 900 K its coefficient is under 100 μV/K in size, so the carriers' own conduction of heat would leave a poor thermoelectric.", "The remaining notes are on the crystal's structure and ground state.", "The crystal lies 12 meV per atom above another structure of this formula, one built by analogy with a form of SmAuSn, in space group F-43m."]}, "run_times": {"this_property": ["VASP, r²SCAN single point, 2 runs (6 atoms): 49 s (48 k-points, light settings) and 2.6 min (486 k-points) on 4 vCPUs (AMD EPYC).", "VASP, r²SCAN single point with band energies (6 atoms, 486 k-points, bands at 90 k-points): 3.5 min on 16 vCPUs (AMD EPYC).", "VASP, r²SCAN+SOC single point with band energies, 4 runs (6 atoms, 486 k-points): from 22 min (bands at 30 k-points) to 47 min (bands at 243 k-points) on 16 vCPUs (AMD EPYC), summing to 2.4 h.", "BoltzTraP2, band interpolation and Boltzmann transport (6 atoms, 22 bands, 665 irreducible k-points): 50 s on 4 vCPUs (Intel Xeon).", "BoltzTraP2, band interpolation and search for valleys (6 atoms, 22 bands, 665 irreducible k-points): 37 s on 4 vCPUs (Intel Xeon).", "Together these used 40 vCPU-hours."]}}